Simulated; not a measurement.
{"formula": "SnMoF5", "space_group": "C2/c", "property": "band gap and magnetic moments under pressure", "method": {"name": "r²SCAN+U (U = 2.7 eV on Mo), from cells of slightly less and more volume with the shape and atoms relaxed, at 0 K", "program": "dft", "known_error": "In our tests of r²SCAN on nine mostly stiff crystals without moments, the gap's dE/d ln V was on average 1.0 eV from the measured one and its dE/dP 7 meV per GPa, though a soft crystal's error per GPa can be many times that, and those tests say nothing of a magnet's slopes."}, "notes": ["The slopes leave out spin–orbit coupling, which can change them.", "The remaining notes are on the crystal's structure and ground state.", "The gap in r²SCAN+U may be too narrow, but a U on Mo or W can also open a gap in a crystal that is really a metal.", "r²SCAN+U can choose the wrong magnetic order, or give one to a crystal that really has none."], "caution": "Some of these results are doubtful; see the notes after them.", "structure": {"cell": {"a": 7.388, "b": 7.553, "c": 7.712, "beta": 98.44}, "sites": [["Sn", "4e", 0, 0.5402, 0.25], ["Mo", "4a", 0, 0, 0], ["F", "4e", 0, 0.1028, 0.25], ["F", "8f", 0.0974, 0.2369, 0.6168], ["F", "8f", 0.2702, 0.0703, 0.0103]], "relaxed_in": "r²SCAN+U (U = 2.7 eV on Mo)", "starting_structure": "a calculated one from the Alexandria database"}, "values": {"gap_slope_with_pressure_meV_per_GPa": null, "gap_slope_with_log_volume_eV": null, "least_direct_gap_slope_with_log_volume_eV": 1.05, "log_moment_slope_with_log_volume": 0.01, "hydrostatic_bulk_modulus_GPa": 22.2}, "ground_state": {"method": "r²SCAN+U", "program": "dft", "energy_above_hull_meV_per_atom": 23, "band_gap_eV": 3.72, "band_gap_with_spin_orbit_eV": 3.69, "magnetic_order": "antiferromagnetic"}, "notes_on_the_results": {"notes": ["With 2% less and more volume (steps of 0.02 in ln V), and the shape and atoms relaxed, in the same magnetic order, the pressure changes by +0.49 and −0.40 GPa, which is a bulk modulus of 22.2 GPa. Each 1% of volume changes a by 0.61%, b by 0.32% and c by 0.13%, and the angles too.", "The r²SCAN+U gap changes by −22 meV when squeezed and by +8 meV when stretched. Those make no single slope, as the bottom of the conduction bands moves to another k-point when stretched. The squeezed side alone gives a dE/d ln V of 1.08 eV and the stretched side 0.40, and neither counts as a result.", "The least direct gap changes by −22 meV when squeezed and by +20 meV when stretched, so its dE/d ln V is 1.05 eV and its dE/dP is −47.1 meV per GPa.", "The integral of the spin density's size, which is 0.43 μB per atom, changes by −0.01% when squeezed and by +0.02% when stretched, so d ln m/d ln V is 0.01.", "A small strain leads to a lower energy, so the structure may be unstable, and these results are for it with its symmetry kept.", "The remaining notes are on the crystal's structure and ground state.", "The crystal's relaxation moved far from the starting structure."]}, "run_times": {"this_property": ["r²SCAN+U relaxation in a fixed cell, 9 runs (14 atoms, 192 k-points, spin-polarised): from 29 s (2 steps) to 60 s (5 steps) on 16 vCPUs (AMD EPYC), summing to 6.9 min.", "r²SCAN+U single point with band energies, 3 runs (14 atoms, 192 k-points, bands at 80 k-points, spin-polarised): 24 to 30 s each on 16 vCPUs (AMD EPYC), summing to 79 s.", "Together these used 2.2 vCPU-hours."]}}